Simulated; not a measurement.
{"formula": "Ba2CuAu6Sn", "space_group": "C2/m", "property": "orbital make-up of the electronic states", "method": {"name": "r²SCAN, with Löwdin's projections of the states", "program": "our DFT code", "known_error": "In our tests on 61 crystals, our DFT code and VASP agreed within 0.05 eV on a centre and 1 point on a share nine times in ten, but another choice of orbitals often changes a share by 10 to 60% of itself, and typically moves a centre by 0.1 eV, or by 0.3 for an early metal's d and 0.7 for a metal's p."}, "notes": ["Our DFT code projects the states on free atoms' orbitals, made orthogonal by Löwdin's method, and our own script averages over energy, so counts and shares are approximate.", "A shell's centre is the mean energy of the middle 80% of its filled states, over all its element's atoms, and its marks are the means around their 10% and 90% points. Its count includes its share of the bonds, so a formally empty shell has one too.", "Energies are from the Fermi level, and states are counted down to −12 eV, or −17 for Ba 5p, Sn 5s and Sn 5p. A shell may have gaps between its marks, so its centre is a mean and needn't be a level. Weight in a distant band can pull a mark far out, and the centre too.", "Densities of states are of both spins, and are converged to about 5%, except beside narrow peaks and in dips. Those at the Fermi level are averaged over about 0.1 eV, so beside a steep edge they take in its tail.", "The empty d shell of Ba is projected on for the shares, and not for the counts.", "The d shell of Ba is wide enough to take in part of the neighbours' states, so its weight at the Fermi level can be too high.", "These states are calculated without spin–orbit coupling, which would split Au 5d, Ba 5p and Sn 5p."], "caution": "Some of these results are doubtful; see the notes after them.", "structure": {"cell": {"a": 12.391, "b": 6.428, "c": 8.22, "beta": 128.5}, "sites": [["Ba", "4i", 0.258, 0, 0.7043], ["Cu", "2a", 0, 0, 0], ["Au", "4i", 0.245, 0, 0.1267], ["Au", "8j", 0.0303, 0.2277, 0.7787], ["Sn", "2d", 0, 0.5, 0.5]], "relaxed_in": "r²SCAN", "starting_structure": "a calculated one from the Alexandria database"}, "values": {"filled_shells": {"Ba 5p": {"electrons_per_atom": 6.0, "centre_eV": -14.18, "lower_mark_eV": -14.3, "upper_mark_eV": -14.1}, "Cu 3d": {"electrons_per_atom": 9.8, "centre_eV": -2.7, "lower_mark_eV": -4.7, "upper_mark_eV": -2.0}, "Au 5d": {"electrons_per_atom": 9.8, "centre_eV": -4.53, "lower_mark_eV": -5.8, "upper_mark_eV": -3.2}, "Sn 5s": {"electrons_per_atom": 1.6, "centre_eV": -7.94, "lower_mark_eV": -9.6, "upper_mark_eV": -2.0}, "Sn 5p": {"electrons_per_atom": 3.3, "centre_eV": -3.32, "lower_mark_eV": -6.7, "upper_mark_eV": -0.6}}, "states_at_the_fermi_level_per_eV_per_atom": 0.34, "mean_states_per_eV_per_atom_in_ranges_from_the_fermi_level": {"−1.5 to 0 eV": 0.3, "−0.3 to 0 eV": 0.35, "0 to 0.3 eV": 0.34, "0 to 1.5 eV": 0.44}, "shares_at_the_fermi_level_percent": {"Ba 5d": 26, "Sn 5p": 14, "Au 5d": 11, "Cu 3d": 3, "Sn 5s": 2, "the rest": 43}, "states_at_the_fermi_level_per_eV_per_atom_of_its_element": {"Ba 5d": 0.44, "Cu 3d": 0.12, "Au 5d": 0.065, "Sn 5s": 0.066, "Sn 5p": 0.46}}, "ground_state": {"method": "r²SCAN", "program": "our DFT code", "energy_above_hull_meV_per_atom": 71, "magnetic_order": "none"}, "notes_on_the_results": {"notes": ["Within 1.5 eV of the Fermi level the density of states, per eV and atom and averaged over about 0.1 eV, is highest (0.59) at the upper end of that range. Within 1.5 eV of the Fermi level it is lowest (0.26) at −0.80 eV.", "The rest of the states lies in shells that aren't named, such as most elements' outer s, or in no orbital, as between the atoms. At the Fermi level it is so large that the named shells are a poor description. Most metals' empty p shells aren't projected on, so their neighbours' counts and shares take in part of that weight."]}, "run_times": {"this_property": ["Our DFT code, r²SCAN single point with density of states, 2 runs (10 atoms, 7×7×7 k-mesh, 12×12×12 k-mesh for the density of states): 87 s to 1.8 min each on 16 vCPUs (Intel Xeon).", "Of these, the runs added for the analysis of the shells (methods run: r²SCAN) used 23 vCPU-minutes.", "Of these, the runs added for the analysis of the Fermi level (methods run: r²SCAN) used 29 vCPU-minutes.", "A calculation may also rest on runs that weren't added for it."]}}